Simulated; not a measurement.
{"formula": "C18H12N2O2", "space_group": "P-1", "property": "orbital make-up of the electronic states", "method": {"name": "r²SCAN+rVV10, with Löwdin's projections of the states", "program": "our DFT code", "known_error": "In our tests on 61 crystals, our DFT code and VASP agreed within 0.05 eV on a centre and 1 point on a share nine times in ten, but another choice of orbitals often changes a share by 10 to 60% of itself, and typically moves a centre by 0.1 eV, or by 0.3 for an early metal's d and 0.7 for a metal's p."}, "notes": ["Our DFT code projects the states on free atoms' orbitals, made orthogonal by Löwdin's method, and our own script averages over energy, so counts and shares are approximate.", "A shell's centre is the mean energy of the middle 80% of its filled states, over all its element's atoms, and its marks are the means around their 10% and 90% points. Its count includes its share of the bonds, so a formally empty shell has one too.", "Energies are from the valence-band top, and states are counted down to −12 eV. A shell may have gaps between its marks, so its centre is a mean and needn't be a level. Weight in a distant band can pull a mark far out, and the centre too.", "The shares of the highest filled and the lowest empty state are means over any states that are degenerate with them. Those within 0.3 eV can differ, since a flatter band nearby can outweigh that state.", "The rest of the states lies in shells that aren't named, such as most elements' outer s, or in no orbital, as between the atoms."], "caution": "Some of these results are doubtful; see the notes after them.", "structure": {"cell": {"a": 3.71, "b": 6.35, "c": 13.458, "alpha": 87.02, "beta": 86.87, "gamma": 87.42}, "sites": [["C", "2i", 0.0104, 0.1613, 0.3902], ["C", "2i", 0.0371, 0.4077, 0.2409], ["C", "2i", 0.0815, 0.9833, 0.4517], ["C", "2i", 0.1121, 0.2079, 0.2866], ["C", "2i", 0.1388, 0.4478, 0.1414], ["C", "2i", 0.2606, 0.7773, 0.455], ["C", "2i", 0.2907, 0.0504, 0.2304], ["C", "2i", 0.3142, 0.2909, 0.0861], ["C", "2i", 0.3895, 0.0925, 0.131], ["H", "2i", 0.0813, 0.6031, 0.1069], ["H", "2i", 0.0984, 0.468, 0.7173], ["H", "2i", 0.3093, 0.5565, 0.5775], ["H", "2i", 0.3535, 0.8969, 0.2661], ["H", "2i", 0.3958, 0.3245, 0.0085], ["H", "2i", 0.4674, 0.0287, 0.9114], ["O", "2i", 0.4426, 0.6776, 0.3919], ["N", "2i", 0.1884, 0.6974, 0.5526]], "relaxed_in": "r²SCAN+rVV10", "starting_structure": "a measured one from the Crystallography Open Database"}, "values": {"filled_shells": {"C 2p": {"electrons_per_atom": 2.7, "centre_eV": -5.55, "lower_mark_eV": -10.0, "upper_mark_eV": -1.8}, "H 1s": {"electrons_per_atom": 0.6, "centre_eV": -6.73, "lower_mark_eV": -10.4, "upper_mark_eV": -3.9}, "O 2p": {"electrons_per_atom": 4.6, "centre_eV": -4.23, "lower_mark_eV": -7.8, "upper_mark_eV": -1.6}, "N 2p": {"electrons_per_atom": 3.4, "centre_eV": -5.94, "lower_mark_eV": -9.9, "upper_mark_eV": -1.7}}, "shares_within_0.3_eV_of_the_valence_band_top_percent": {"C 2p": 68, "O 2p": 23, "N 2p": 8, "the rest": 1}, "shares_within_0.3_eV_of_the_conduction_band_bottom_percent": {"C 2p": 82, "O 2p": 13, "N 2p": 2, "the rest": 2}, "shares_of_the_highest_filled_state_percent": {"C 2p": 64, "O 2p": 26, "N 2p": 10, "the rest": 1}, "shares_of_the_lowest_empty_state_percent": {"C 2p": 82, "O 2p": 11, "N 2p": 4, "the rest": 3}}, "ground_state": {"method": "r²SCAN+rVV10", "program": "our DFT code", "energy_above_hull_meV_per_atom": 193, "magnetic_order": "none"}, "notes_on_the_results": {"notes": ["What a shell has below the lowest energy that is counted, as in the 2s bands of N, O and F, is left out, so its count can be short. That limit may run through a band here, so the marks and centres of H 1s may depend on it.", "The remaining notes are on the crystal's structure and ground state.", "Its volume ends 6% smaller than in the measured structure from which it began. The calculation leaves out thermal and zero-point expansion.", "In our tests on crystals of molecules, so narrow a gap in r²SCAN+rVV10 was typically 25 to 40% narrower than HSE06's, which may itself be too narrow."]}, "run_times": {"this_property": ["Our DFT code, r²SCAN+rVV10 single point with density of states (34 atoms, 84 k-points, 675-point k-mesh for the density of states): 3.3 min on 16 vCPUs (Intel Xeon)."]}}